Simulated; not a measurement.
{"formula": "HoMoB4", "space_group": "Pbam", "property": "orbital make-up of the electronic states", "method": {"name": "r²SCAN, with Löwdin's projections of the states", "program": "our DFT code", "known_error": "In our tests on 61 crystals, our DFT code and VASP agreed within 0.05 eV on a centre and 1 point on a share nine times in ten, but another choice of orbitals often changes a share by 10 to 60% of itself, and typically moves a centre by 0.1 eV, or by 0.3 for an early metal's d and 0.7 for a metal's p."}, "notes": ["Our DFT code projects the states on free atoms' orbitals, made orthogonal by Löwdin's method, and our own script averages over energy, so counts and shares are approximate.", "A shell's centre is the mean energy of the middle 80% of its filled states, over all its element's atoms, and its marks are the means around their 10% and 90% points. Its count includes its share of the bonds, so a formally empty shell has one too.", "Energies are from the valence-band top, and states are counted down to −17 eV. A shell may have gaps between its marks, so its centre is a mean and needn't be a level. Weight in a distant band can pull a mark far out, and the centre too.", "The shares of the highest filled and the lowest empty state are means over any states that are degenerate with them. Those within 0.3 eV can differ, since a flatter band nearby can outweigh that state.", "The rest of the states lies in shells that aren't named, such as most elements' outer s, or in no orbital, as between the atoms. Most metals' empty p shells aren't projected on, so their neighbours' counts and shares take in part of that weight.", "The d shell of Ho is wide enough to take in part of the neighbours' states, so its weight in the filled states can be too high.", "The remaining notes are on the crystal's structure and ground state.", "Ho is calculated as trivalent, with its 4f electrons held in the core, so their moment and levels are left out. Its PAW file is pslibrary's, regenerated with an added f projector that was set by agreement with VASP.", "In an intermetallic compound, boride, carbide or silicide of a transition metal, the gap in r²SCAN can be too wide as well as too narrow."], "structure": {"cell": {"a": 6.003, "b": 11.597, "c": 3.609}, "sites": [["Ho", "4g", 0.1274, 0.1494, 0], ["Mo", "4g", 0.129, 0.4168, 0], ["B", "4h", 0.0238, 0.6937, 0.5], ["B", "4h", 0.1142, 0.5476, 0.5], ["B", "4h", 0.1333, 0.9682, 0.5], ["B", "4h", 0.2132, 0.8139, 0.5]], "relaxed_in": "r²SCAN", "starting_structure": "a calculated one from the Materials Project"}, "values": {"filled_shells": {"Ho 5d": {"electrons_per_atom": 2.0, "centre_eV": -3.68, "lower_mark_eV": -9.4, "upper_mark_eV": -0.9}, "Mo 4d": {"electrons_per_atom": 5.0, "centre_eV": -3.1, "lower_mark_eV": -7.7, "upper_mark_eV": -0.6}, "B 2p": {"electrons_per_atom": 2.5, "centre_eV": -4.25, "lower_mark_eV": -9.0, "upper_mark_eV": -1.5}}, "shares_within_0.3_eV_of_the_valence_band_top_percent": {"Mo 4d": 55, "B 2p": 29, "Ho 5d": 8, "the rest": 7}, "shares_within_0.3_eV_of_the_conduction_band_bottom_percent": {"Mo 4d": 45, "Ho 5d": 26, "B 2p": 25, "the rest": 5}, "shares_of_the_highest_filled_state_percent": {"Mo 4d": 57, "B 2p": 30, "Ho 5d": 3, "the rest": 11}, "shares_of_the_lowest_empty_state_percent": {"Ho 5d": 37, "Mo 4d": 37, "B 2p": 23, "the rest": 4}}, "ground_state": {"method": "r²SCAN", "program": "our DFT code", "energy_above_hull_meV_per_atom": 0, "magnetic_order_without_4f_moments": "none"}, "run_times": {"this_property": ["Our DFT code, r²SCAN single point with density of states (24 atoms, 120 k-points, 675-point k-mesh for the density of states): 27 s on 16 vCPUs (AMD EPYC)."]}}